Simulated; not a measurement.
{"formula": "CaCu4P3", "space_group": "P4/mmm", "property": "surface energy and work function", "of": {"face": "(1 0 2)", "termination": "Cu, with P at 0.43 Å beneath it as cut"}, "method": {"name": "r²SCAN on a slab", "program": "dft", "known_error": "In our r²SCAN tests, work functions were 0.2 eV too low on average and up to 0.7 (37 faces of 16 crystals), and five elements' mean surface energies within 21% of measurement; compounds' are untested."}, "notes": ["The surface stress is rough: in our test on one face of a metal, it went from 0.8 to 1.9 N/m with the mesh and the thickness.", "The cut breaks 11.6 Cu–Cu (2.64 to 2.81 Å), 9.2 Ca–P (3.03 Å), 9.2 Cu–P (2.36 to 2.39 Å) and 2.3 P–P (2.24 Å) bonds per nm², for the two new faces together.", "The slab is bare and stoichiometric. A learned potential (PET-OMat) chose its cut and starting positions, from which r²SCAN relaxed it. A reconstruction may have been missed, and no other thickness was tried."], "structure": {"cell": {"a": 3.976, "c": 7.422}, "sites": [["Ca", "1a", 0, 0, 0], ["Cu", "4i", 0, 0.5, 0.3221], ["P", "1b", 0, 0, 0.5], ["P", "2h", 0.5, 0.5, 0.1511]], "relaxed_in": "r²SCAN", "starting_structure": "a calculated one from the Alexandria database", "slab": {"atoms": 32, "thickness_A": 10.9, "surface_cell": {"a": 3.98, "b": 10.88, "gamma": 90.0}}}, "values": {"surface_energy_J_per_m2": 0.67, "work_function_eV": 4.37, "tensile_surface_stress_averaged_over_directions_N_per_m": 0.8, "outer_atoms_move_out_from_slab_middle_A": {"Cu": -0.62}}, "ground_state": {"method": "r²SCAN", "program": "dft", "energy_above_hull_meV_per_atom": 0, "magnetic_order": "none"}, "run_times": {"this_property": ["The learned potential PET-OMat, first guess at the structure, which DFT may not use (8 atoms): 7 s on 4 vCPUs (Intel Xeon).", "The learned potential PET-OMat, screening and relaxations of candidate slabs, 3 runs (at most 112 atoms): from 31 s (1 face) to 5.4 min (12 faces) on 16 vCPUs, summing to 6.7 min.", "r²SCAN relaxation in a fixed cell, 3 runs (cell with vacuum, 5 steps): from 44 s (32 atoms, 49 k-points) to 2.0 min (32 atoms, 40 k-points) on 16 vCPUs (Intel Xeon), summing to 4.0 min.", "r²SCAN single point, 4 runs: from 38 s (16 atoms, 900 k-points) to 78 s (32 atoms, 70 k-points, cell with vacuum) on 16 vCPUs (Intel Xeon), summing to 3.5 min.", "r²SCAN single point, 2 runs (8 atoms): 67 s (1,904 k-points) and 1.8 min (1,680 k-points) on 4 vCPUs (Intel Xeon).", "Together these used 4.0 vCPU-hours.", "These runs were for 3 cuts of its faces together."]}}